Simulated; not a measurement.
{"material": "amorphous SiO₂/largely crystalline HfO₂ with an oxide layer of 75% La and 25% Dy", "family": "dipole layers between amorphous silica and largely crystalline hafnia", "design": {"dopant": "La", "codopant": "Dy", "share": 25}, "added_cations_1e14_per_cm2": {"Dy": 1.81, "La": 5.44}, "method": "Learned potentials made this structure. NEP89 quenched the two films, and PET-MAD relaxed them, and then, with every mass set to 25 u, melted the middle of the stack at 5000 K, held it at 3200 K for 4.5 ps, cooled it to 1400 K in 9 ps and then to 100 K, and relaxed it. r²SCAN in our DFT code at 500 eV (PAW, Γ point, dipole correction) then relaxed it for up to 12 steps, towards 0.12 eV/Å. Atoms tagged 0 stayed where the potentials put them, and those tagged 2 moved as one body. The undoped stacks' and crystalline oxides' values were calculated beforehand in our DFT code, with the same PAW files. A threshold shift is the vacuum step of a blank, which is the same stack with a layer of HfO₂, less this stack's. The learned potential is poor for open 4f shells, so it melted Y in place of Dy, and only the DFT relaxation tells the two apart. There Dy is trivalent, with its 4f electrons held in the core, so their levels are left out of the gap.", "check_against_measurements": "This method missed its check: for six elements, differences between mean shifts were 0.32 V off, where 0.25 was allowed and predicting no change gives 0.44. That supports a large change's direction, and not its size. The other quantities are unchecked. Measured with Dy alone, in other stacks: about −0.25 V from a 1 nm cap, of which an unknown share reached the interface (Van Elshocht et al., Journal of Vacuum Science and Technology B 27, 209, 2009).", "limits": "There is no silicon channel, gate metal or fixed charge, and the layer was put at the interface by hand. The potentials have no explicit long-range electrostatics. PET-MAD's energies favour large dipoles more than r²SCAN's do, so it probably exaggerates differences between layers. The slab's free faces can set its gap. The melt's height is fixed by an assumed volume for each oxide, which the added thickness mostly repeats.", "note": "This is one small glass. Its step scatters from glass to glass by 0.6 to 1.2 V, depending on the layer, so only the mean of many is a prediction. A state's shares are as our DFT code divides it among the atoms, and another division would give other shares.", "caution": "Some of these results are doubtful; see the notes after them.", "zero_of_the_shifts": "The blank only adds HfO₂ to HfO₂, which should shift nothing, yet its vacuum step lies 0.26 ± 0.05 V from that of the stack with no layer, for an unknown cause. So the zero of these shifts is unsure by about that much, and those from the blank were mostly more negative than the measured ones.", "threshold_shift_of_all_cells_V": {"mean": -0.62, "standard_error": 0.06, "cells": 127, "mean_from_the_stack_with_no_layer": -0.359}, "r2SCAN": {"vacuum_step_hafnia_less_silica_eV": -1.194, "slab_gap_eV": 4.088, "highest_filled_state_shares": {"O": 0.94, "Si": 0.01, "Hf": 0.02, "La": 0.02, "Dy": 0.01}, "lowest_empty_state_shares": {"O": 0.42, "Si": 0.0, "Hf": 0.42, "La": 0.16, "Dy": 0.0}, "threshold_shift_V": 0.219, "largest_force_left_eV_per_angstrom": 0.199, "dopants": {"Dy": {"effective_coordination_number": 4.53, "oxygen_bond_angstrom": 2.185, "share_of_its_oxygens_on_Si": 0.67, "share_of_its_oxygens_on_Hf": 0.44}, "La": {"effective_coordination_number": 4.93, "oxygen_bond_angstrom": 2.402, "share_of_its_oxygens_on_Si": 0.45, "share_of_its_oxygens_on_Hf": 0.68}}, "Si_O_Si_bridges": 39, "oxygens_on_one_Si": 18, "O_O_bonds": 0}, "structure_from_the_learned_potentials": {"cell_angstrom": [10.5, 10.5, 30.0], "elements": "O O O O O O Si O Si Si Si O O O O O Si Si Si O O O O O O Si Si Si O O O Si O O O O Si O O O O Si O O O O Si Si O O Si Si O O Si O O O O O Si Si Si Si O O O Si O O O Si O O Hf O O Hf O Hf O O O Hf O Hf O O O O Hf O Hf Hf Hf Hf O O O O O O Hf O O O Hf O Hf O O O O Hf O O Hf Hf O O O Hf O O Hf O Hf O O O Hf Hf O O O Hf Hf O O O O Hf O O O La O O O O O Dy O La O La Dy O O O La La La O", "tags": "10111001101101000101001001100010000101111001000010001111001111100101010121112212222122111221211121121122211112112222121221122112211122122111222111111111111111111111", "positions_angstrom": [[6.088, 3.779, 11.598], [5.072, 6.774, 6.766], [4.171, 6.429, 10.893], [7.834, 2.424, 13.07], [5.819, 9.022, 10.836], [7.881, 7.636, 6.429], [1.552, 8.604, 6.772], [7.589, 10.33, 9.507], [3.077, 5.625, 10.035], [4.148, 9.952, 6.604], [9.967, 8.967, 11.316], [3.252, 2.983, 18.52], [2.979, 3.093, 6.674], [3.308, 4.545, 13.637], [3.766, 5.393, 8.496], [9.77, 1.144, 8.861], [4.413, 2.364, 6.905], [9.902, 9.663, 17.546], [8.202, 1.289, 9.265], [2.765, 4.266, 10.948], [1.189, 4.68, 8.255], [5.832, 3.13, 6.597], [2.232, 9.864, 15.015], [2.469, 7.542, 7.636], [9.342, 5.638, 5.708], [10.187, 5.904, 11.842], [4.95, 10.288, 11.528], [9.357, 4.074, 6.155], [6.7, 7.83, 8.621], [0.802, 9.751, 7.635], [1.591, 6.356, 9.899], [0.252, 5.694, 9.116], [4.373, 0.968, 6.057], [9.897, 6.681, 8.116], [2.63, 5.498, 6.173], [8.951, 5.674, 12.799], [3.447, 0.871, 9.058], [7.897, 2.284, 10.457], [0.331, 9.708, 10.127], [6.289, 1.165, 14.847], [7.857, 3.285, 15.639], [7.42, 2.819, 6.877], [1.883, 1.278, 8.875], [1.544, 2.721, 12.832], [0.444, 3.66, 6.067], [4.423, 2.023, 8.493], [1.805, 4.212, 6.799], [0.62, 0.262, 8.874], [8.449, 8.381, 10.773], [3.784, 10.035, 8.197], [9.432, 7.019, 6.576], [6.34, 7.835, 7.043], [8.895, 8.841, 16.613], [9.848, 5.236, 10.372], [7.136, 8.872, 9.891], [2.236, 1.768, 16.12], [8.34, 2.939, 5.469], [7.462, 1.465, 7.81], [1.021, 5.325, 12.656], [3.797, 0.428, 10.562], [3.718, 5.508, 14.889], [7.643, 2.001, 14.649], [2.2, 4.117, 12.481], [3.541, 6.37, 7.221], [8.438, 3.956, 7.553], [10.271, 9.797, 12.658], [2.795, 9.296, 5.899], [6.877, 2.397, 11.757], [5.598, 9.187, 6.479], [0.118, 7.493, 11.711], [0.24, 7.899, 6.032], [6.322, 6.495, 14.945], [7.618, 3.066, 22.513], [6.342, 4.996, 20.24], [2.384, 6.241, 20.47], [6.237, 8.256, 20.63], [7.618, 10.068, 22.514], [3.78, 1.313, 23.01], [0.934, 7.128, 15.375], [1.114, 6.562, 24.105], [7.662, 1.315, 24.47], [10.146, 6.564, 22.711], [10.145, 3.064, 22.713], [7.523, 3.238, 20.332], [2.409, 4.812, 24.481], [1.114, 3.062, 24.106], [2.975, 10.211, 19.054], [6.017, 2.599, 19.121], [8.205, 1.326, 20.797], [7.661, 4.814, 24.468], [6.369, 3.061, 24.1], [8.848, 8.353, 20.908], [9.032, 4.813, 22.998], [2.095, 2.871, 20.384], [1.722, 7.028, 17.257], [7.577, 9.913, 20.385], [10.468, 1.312, 24.526], [8.835, 4.912, 20.886], [0.149, 0.505, 16.998], [5.222, 1.311, 24.531], [6.339, 6.631, 13.384], [9.058, 10.036, 18.884], [1.115, 10.061, 24.106], [10.468, 4.814, 24.527], [2.368, 6.566, 22.524], [5.836, 10.171, 19.197], [1.786, 3.461, 16.95], [0.634, 3.14, 18.554], [4.529, 1.24, 18.966], [10.144, 10.062, 22.715], [8.586, 6.513, 18.688], [3.72, 1.588, 20.825], [4.892, 10.062, 22.718], [6.368, 6.561, 24.099], [2.409, 1.316, 24.483], [5.221, 8.311, 24.531], [7.427, 6.67, 20.423], [9.032, 1.313, 22.998], [0.188, 3.242, 15.668], [2.367, 3.067, 22.523], [7.619, 6.566, 22.513], [10.144, 4.996, 19.161], [5.265, 5.333, 15.456], [2.409, 8.315, 24.48], [3.781, 8.312, 23.009], [0.858, 6.818, 19.275], [7.619, 7.459, 17.188], [5.222, 4.812, 24.531], [7.661, 8.314, 24.468], [0.894, 1.354, 20.63], [4.461, 8.475, 19.072], [2.341, 10.369, 16.978], [10.467, 8.311, 24.528], [4.893, 3.062, 22.718], [0.439, 5.34, 17.255], [6.369, 10.061, 24.1], [9.032, 8.312, 22.998], [3.357, 8.454, 17.207], [3.384, 6.448, 18.696], [8.579, 3.635, 18.689], [4.893, 6.561, 22.716], [3.78, 4.812, 23.01], [2.367, 10.068, 22.524], [3.6, 4.692, 20.823], [7.734, 6.08, 15.753], [0.589, 1.156, 14.213], [6.169, 7.94, 15.714], [6.001, 7.178, 18.363], [3.608, 7.038, 14.461], [3.366, 8.133, 20.757], [8.926, 1.087, 15.092], [6.145, 5.861, 11.489], [1.036, 4.651, 20.603], [4.989, 4.751, 18.428], [4.295, 0.548, 17.049], [9.842, 5.274, 14.962], [9.238, 2.302, 17.061], [0.825, 8.866, 17.795], [2.879, 5.114, 16.261], [5.986, 1.023, 11.796], [4.982, 9.926, 15.052], [1.082, 9.748, 20.448], [1.967, 8.168, 13.468], [4.215, 9.702, 12.825]]}, "structure_after_r2SCAN": {"cell_angstrom": [10.5, 10.5, 30.0], "elements": "O O O O O O Si O Si Si Si O O O O O Si Si Si O O O O O O Si Si Si O O O Si O O O O Si O O O O Si O O O O Si Si O O Si Si O O Si O O O O O Si Si Si Si O O O Si O O O Si O O Hf O O Hf O Hf O O O Hf O Hf O O O O Hf O Hf Hf Hf Hf O O O O O O Hf O O O Hf O Hf O O O O Hf O O Hf Hf O O O Hf O O Hf O Hf O O O Hf Hf O O O Hf Hf O O O O Hf O O O La O O O O O Dy O La O La Dy O O O La La La O", "tags": "10111001101101000101001001100010000101111001000010001111001111100101010121112212222122111221211121121122211112112222121221122112211122122111222111111111111111111111", "positions_angstrom": [[5.998, 3.766, 11.471], [5.072, 6.774, 6.766], [4.205, 6.342, 10.88], [7.677, 2.413, 13.027], [5.714, 9.042, 10.77], [7.881, 7.636, 6.429], [1.552, 8.604, 6.772], [7.575, 10.338, 9.517], [3.055, 5.606, 10.052], [4.148, 9.952, 6.604], [9.806, 8.941, 11.219], [2.518, 3.03, 18.372], [2.979, 3.093, 6.674], [2.886, 4.364, 13.692], [3.766, 5.393, 8.496], [9.77, 1.144, 8.861], [4.413, 2.364, 6.905], [9.174, 9.578, 17.254], [8.202, 1.289, 9.265], [2.59, 4.287, 10.972], [1.189, 4.68, 8.255], [5.832, 3.13, 6.597], [1.667, 9.988, 14.863], [2.469, 7.542, 7.636], [9.342, 5.638, 5.708], [9.94, 5.88, 11.746], [4.884, 10.293, 11.501], [9.357, 4.074, 6.155], [6.7, 7.83, 8.621], [0.802, 9.751, 7.635], [1.575, 6.375, 9.891], [0.252, 5.694, 9.116], [4.373, 0.968, 6.057], [9.897, 6.681, 8.116], [2.63, 5.498, 6.173], [8.556, 5.741, 12.516], [3.447, 0.871, 9.058], [7.91, 2.303, 10.44], [0.263, 9.676, 10.099], [5.668, 1.438, 14.596], [7.32, 3.433, 15.466], [7.42, 2.819, 6.877], [1.883, 1.278, 8.875], [1.162, 2.642, 12.631], [0.444, 3.66, 6.067], [4.423, 2.023, 8.493], [1.805, 4.212, 6.799], [0.62, 0.262, 8.874], [8.322, 8.334, 10.723], [3.784, 10.035, 8.197], [9.432, 7.019, 6.576], [6.34, 7.835, 7.043], [8.466, 8.672, 16.138], [9.779, 5.178, 10.279], [7.044, 8.892, 9.861], [1.413, 1.791, 16.038], [8.34, 2.939, 5.469], [7.462, 1.465, 7.81], [0.677, 5.251, 12.625], [3.713, 0.434, 10.567], [3.201, 5.454, 14.847], [7.119, 2.098, 14.553], [1.863, 4.054, 12.426], [3.541, 6.37, 7.221], [8.438, 3.956, 7.553], [9.978, 9.784, 12.568], [2.795, 9.296, 5.899], [6.792, 2.401, 11.655], [5.598, 9.187, 6.479], [-0.065, 7.456, 11.627], [0.24, 7.899, 6.032], [5.774, 6.492, 15.09], [6.802, 3.074, 22.355], [5.585, 4.992, 20.085], [1.638, 6.255, 20.332], [5.415, 8.299, 20.582], [6.801, 10.075, 22.356], [2.963, 1.32, 22.853], [0.422, 7.145, 15.224], [0.297, 6.569, 23.948], [6.845, 1.322, 24.313], [9.329, 6.571, 22.554], [9.328, 3.071, 22.556], [6.782, 3.254, 20.162], [1.592, 4.82, 24.324], [0.298, 3.069, 23.948], [2.259, 10.221, 18.892], [5.282, 2.617, 18.96], [7.453, 1.292, 20.562], [6.845, 4.821, 24.311], [5.552, 3.068, 23.942], [8.047, 8.391, 20.746], [8.215, 4.82, 22.84], [1.313, 2.913, 20.215], [1.071, 7.056, 17.132], [6.757, 9.896, 20.224], [9.651, 1.32, 24.368], [8.057, 4.934, 20.739], [-0.612, 0.515, 17.074], [4.405, 1.319, 24.374], [6.068, 6.39, 13.56], [7.941, 9.608, 18.384], [0.298, 10.068, 23.948], [9.651, 4.821, 24.37], [1.551, 6.573, 22.366], [5.05, 10.198, 19.045], [1.089, 3.546, 16.801], [-0.092, 3.212, 18.375], [3.773, 1.299, 18.843], [9.328, 10.069, 22.557], [7.897, 6.577, 18.627], [2.923, 1.602, 20.675], [4.076, 10.069, 22.561], [5.552, 6.568, 23.942], [1.592, 1.323, 24.325], [4.404, 8.318, 24.373], [6.616, 6.695, 20.267], [8.215, 1.32, 22.841], [-0.46, 3.366, 15.459], [1.55, 3.074, 22.365], [6.802, 6.573, 22.355], [9.384, 5.082, 19.027], [4.685, 5.345, 15.588], [1.593, 8.322, 24.322], [2.964, 8.319, 22.851], [0.146, 6.869, 19.151], [7.017, 7.732, 17.232], [4.405, 4.819, 24.373], [6.844, 8.321, 24.31], [0.114, 1.38, 20.422], [3.721, 8.497, 18.972], [1.63, 10.408, 16.84], [9.65, 8.318, 24.37], [4.076, 3.069, 22.561], [-0.259, 5.406, 17.116], [5.552, 10.068, 23.943], [8.216, 8.319, 22.84], [2.685, 8.489, 17.058], [2.691, 6.493, 18.588], [7.848, 3.678, 18.546], [4.076, 6.568, 22.559], [2.963, 4.819, 22.852], [1.55, 10.076, 22.366], [2.811, 4.685, 20.688], [7.11, 6.135, 16.008], [-0.024, 1.266, 14.022], [5.572, 8.006, 15.695], [5.353, 7.246, 18.352], [3.177, 6.936, 14.287], [2.56, 8.174, 20.627], [8.253, 1.088, 15.152], [6.174, 5.84, 11.578], [0.258, 4.684, 20.462], [4.288, 4.792, 18.234], [3.548, 0.67, 16.911], [9.053, 5.383, 14.878], [8.642, 2.402, 16.954], [0.119, 8.856, 17.625], [2.262, 5.158, 16.178], [5.952, 1.009, 11.664], [4.487, 10.11, 15.026], [0.376, 9.767, 20.275], [1.517, 8.182, 13.474], [4.163, 9.722, 12.803]]}, "notes_on_the_results": {"known_limit": "Where our DFT code holds a lanthanide's 4f shell in the core, it uses pslibrary's PAW files with an added f projector. That projector was set by agreement with VASP, so a repeat in VASP isn't wholly independent. "}, "run_times": ["melt and quench of 2 cells with the learned potential PET-MAD, 64 runs (164 atoms): 2,838 to 6,521 s each on 4 vCPUs (AMD EPYC, Intel Xeon).", "r²SCAN relaxation in our DFT code, 127 runs (164 atoms): 148 to 838 s each on 16 vCPUs (AMD EPYC, Intel Xeon).", "HSE06 single point in our DFT code, 4 runs (164 atoms): 502 to 893 s each on 16 vCPUs (AMD EPYC, Intel Xeon)."]}